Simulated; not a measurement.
{"formula": "TlAuPuSe3", "space_group": "Cmcm", "property": "relaxed structure and formation energy", "method": {"name": "r²SCAN+rVV10", "program": "dft", "known_error": "On compounds of Pa to Cm in our tests, with or without rVV10, it missed over 50 measured formation enthalpies by 0.07 to 0.08 eV per atom and 147 volumes by 2.2% on average."}, "notes": ["A learned potential took the relaxation's first steps, and DFT finished it. No distortion of lower symmetry was looked for, except any that an order of spins or orbitals brings, so the crystal may be unstable against one.", "The values with spin–orbit coupling rest on a further run, with no atom moved and the spins started along c. All the others leave it out. With Pa to Cm we haven't tested the coupling's effect on the formation energy against measurement, and it can differ much between functionals and between programs.", "The hull is built from a list of measured and predicted phases of these elements, in the same method. Most of those were relaxed by a learned potential and then loosely by DFT, which in a few left the potential's cell as it was.", "In our tests the cohesive energies of 22 transition metals missed by 0.4 eV per atom on average, and a compound carries its elements' errors in proportion.", "In our tests the cohesive energies of Th to Cm missed by up to 1 eV per atom.", "Without spin–orbit coupling, which lowers free atoms of Tl, Pb, Bi and Po, the cohesive energy is too high.", "The density takes Pu's mass number as 244.", "A label such as Se1 counts that element's sites, in the structure's order.", "The formation energy is relative to hcp Tl, fcc Au, distorted δ-Pu (not its usual form, antiferromagnetic in r²SCAN+rVV10, unlike the real metal) and trigonal Se.", "Our list of phases has no other structure of this formula, so none was compared.", "A partly filled 5f shell has several states in r²SCAN, and a calculation can end in one that is up to 0.1 eV per atom above the lowest, with another gap and another ranking of the magnetic orders.", "The moments on plutonium are the spins alone, without the orbital moment, which opposes the spin and is usually as large or larger. The real moments on plutonium, and their order, may be quite different, or they may vanish. With five 5f electrons plutonium's real moment is about 1 μB at most, and with six it is zero, so a larger spin here doesn't mean a larger real moment.", "Plutonium has no stable isotope, so this crystal is radioactive.", "r²SCAN+rVV10 can choose the wrong magnetic order, or give one to a crystal that really has none."], "caution": "Some of these results are doubtful; see the notes after them.", "structure": {"cell": {"a": 4.179, "b": 14.027, "c": 10.749}, "sites": [["Tl", "4c", 0, 0.2502, 0.25], ["Au", "4c", 0, 0.5587, 0.25], ["Pu", "4a", 0, 0, 0], ["Se", "4c", 0, 0.9337, 0.25], ["Se", "8f", 0, 0.3651, 0.5363]], "relaxed_in": "r²SCAN+rVV10", "before_relaxation": {"source": "a calculated one from the Alexandria database", "space_group": "Cmcm", "cell": {"a": 4.181, "b": 14.543, "c": 10.731}, "sites": [["Tl", "4c", 0, 0.2465, 0.25], ["Au", "4c", 0, 0.5523, 0.25], ["Pu", "4a", 0, 0, 0], ["Se", "4c", 0, 0.9327, 0.25], ["Se", "8f", 0, 0.3684, 0.5364]]}}, "values": {"formation_energy_eV_per_atom": -0.963, "energy_above_hull_meV_per_atom": 16, "cohesive_energy_eV_per_atom": 3.96, "band_gap_eV": 0.1, "gap_is_direct": false, "least_direct_gap_eV": 0.42, "density_g_per_cm3": 9.3, "volume_Å3_per_atom": 26.26, "magnetic_order": "ferromagnetic", "kind_of_order_is_decided_in_this_method": false, "net_moment_μB_per_formula_unit": 4.0, "formation_energy_with_spin_orbit_eV_per_atom": -0.941, "band_gap_with_spin_orbit_eV": 0.13, "dimensions_of_bonding": 3, "is_polar": false, "nearest_neighbours_Å": {"Au–Se": 2.53, "Pu–Se": 2.84, "Tl–Se": 3.32}, "neighbours": {"Tl": "8 Se (2 at 3.32, 2 at 3.47 and 4 at 3.50 Å) and 2 Au at 3.40 Å", "Au": "4 Se (2 at 2.53 and 2 at 2.73 Å) and 2 Tl at 3.40 Å [AuSe₄ tetrahedron, angles 100 to 130°]", "Pu": "6 Se (2 at 2.84 and 4 at 2.85 Å) [PuSe₆ octahedron, angles 85 to 95°]", "Se1": "2 Au at 2.73 Å, 2 Pu at 2.84 Å and 2 Tl at 3.32 Å", "Se2": "1 Au at 2.53 Å, 2 Pu at 2.85 Å and 3 Tl (1 at 3.47 and 2 at 3.50 Å)"}, "shortest_distances_of_other_pairs_Å": {"Au–Pu": 3.5}, "lowest_mixture_of_other_formulas": [{"formula": "PuSe2", "space_group": "P2_1/c", "share_of_atoms": 0.438, "formation_energy_eV_per_atom": -1.658, "structure_is_by_analogy": true}, {"formula": "Tl2Au4Se3", "space_group": "Pmmn", "share_of_atoms": 0.375, "formation_energy_eV_per_atom": -0.245, "structure_is_by_analogy": true}, {"formula": "Tl4PuSe4", "space_group": "C2/m", "share_of_atoms": 0.188, "formation_energy_eV_per_atom": -0.864, "structure_is_from": "Alexandria"}], "energy_above_that_mixture_meV_per_atom": 16}, "notes_on_the_results": {"notes": ["Through its 8 Se, Tl shares faces with 2 Tl, edges with 4 Tl, 3 Au and 6 Pu, and corners with 4 Au and 4 Pu. Through its 4 Se, Au shares edges with 3 Tl and 4 Pu, and corners with 4 Tl and 2 Au (Au–Se–Au 100°). Through its 6 Se, Pu shares edges with 6 Tl, 4 Au and 2 Pu, and corners with 4 Tl and 2 Pu (Pu–Se–Pu 142°).", "The magnetic order is undecided, since the states that were compared may fill their orbitals differently.", "The band gap runs from the top of the valence bands at Γ in the minority spin to the bottom of the conduction bands at a point near k = (0.44, 1, 0) in the other. The least direct gap within one spin lies at a point near k = (0.19, 1, 0). r²SCAN puts the filled 5f levels of plutonium too high and the empty ones too low, so the real gap may be much wider than r²SCAN's. Here k is in the reciprocal axes of the conventional cell.", "Spin–orbit coupling changes the gap by at most a third, and on average narrows the direct gaps by under a third of the least one, so the bands are taken not to be inverted by it.", "A run with spin–orbit coupling can settle in several states, so it was started both afresh and from the saved density of a run without the coupling. The start from the density gives the values with the coupling, since it ended 16 meV per Pu atom below the fresh start, which had no gap, or one under 0.05 eV. These starts can't rule out a still lower state. Each run that read the density was on the DFT code, and its time includes a repeat of the run that saved it."]}, "run_times": {"relaxation_and_ground_state": ["The learned potential PET-OMat, first guess at the structure, which DFT may not use (12 atoms): 10 s on 4 vCPUs (Intel Xeon).", "r²SCAN+rVV10 single point, 3 runs (12 atoms, 48 k-points, spin-polarised): from 83 s (light settings) to 3.0 min on 4 vCPUs (Intel Xeon), summing to 6.6 min.", "r²SCAN+rVV10 single point, 10 runs (spin-polarised): from 13 s (12 atoms, 48 k-points, light settings) to 8.2 min (24 atoms, 60 k-points) on 16 vCPUs, summing to 21 min.", "r²SCAN+rVV10 relaxation, 4 runs (spin-polarised): from 2.7 min (12 atoms, 81 k-points, 13 steps) to 18 min (24 atoms, 36 k-points, 14 steps) on 16 vCPUs, summing to 32 min.", "r²SCAN+rVV10 relaxation, 2 runs (24 atoms, spin-polarised): 8.4 min (60 k-points, 2 steps) and 46 min (36 k-points, 13 steps) on 32 vCPUs (Intel Xeon).", "r²SCAN+rVV10 single point with band energies, 4 runs (12 atoms, spin-polarised): from 63 s (48 k-points, bands at 18 k-points) to 7.5 min (144 k-points, bands at 100 k-points) on 16 vCPUs, summing to 14 min.", "r²SCAN+rVV10+SOC single point with band energies, 2 runs (12 atoms, 48 k-points): 6.0 min (bands at 18 k-points) and 9.9 min (with a search for the band edges over many further k-points) on 16 vCPUs.", "r²SCAN+rVV10+SOC single point with band energies, 2 runs (12 atoms, 48 k-points): 18 min (bands at 18 k-points) and 63 min (with a search for the band edges over many further k-points) on 4 vCPUs (Intel Xeon).", "Together these used 57 vCPU-hours."]}}